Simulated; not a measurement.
{"series": "Ions by the loss of CH3 from tert-butyl halides, in the gas", "what_changes": "the halogen", "about": "These values are gathered from the members' own records, and the series may have further members that aren't given here. A pair of members is compared in the methods that have both. The methods disagree on it if two put it in opposite orders, each by more than any stated margin, and it's otherwise too close to tell if one is within that margin. Signs are counted likewise. A percentage is null where the mean size is within the margin. Agreement between methods doesn't show that they're right.", "quantities": [{"quantity": "the threshold at 0 K of dissociative attachment, with the electron on what is lost, in eV", "methods_and_checks": ["A threshold is the least energy that an electron has to bring for the parts at rest, with no barrier or resonance calculated, and a negative one means that the step gives out energy. Single points in PySCF, in a triple-zeta basis with diffuse functions (quadruple zeta for CCSD(T)), on ωB97X-D3(BJ) structures, with a shared spin–orbit shift and, unless the value is vertical, zero-point energy. A member may never have been made. Each ion has the lowest form that any start reached. Other isomers weren't searched for, and may lie lower. Thresholds of attachment aren't checked against measurements."], "members": [{"member": "e⁻ + tBuF → CH3CFCH3 + CH3⁻", "ωB97M-V": 3.78, "PBE0-D3(BJ)": 3.7, "r²SCAN-D4": 3.54, "B2GP-PLYP-D3(BJ)": 3.75, "CCSD(T)": 3.8}, {"member": "e⁻ + tBuCl → CH3CClCH3 + CH3⁻", "ωB97M-V": 3.64, "PBE0-D3(BJ)": 3.57, "r²SCAN-D4": 3.38, "B2GP-PLYP-D3(BJ)": 3.63, "CCSD(T)": 3.67}, {"member": "e⁻ + tBuBr → CH3CBrCH3 + CH3⁻", "ωB97M-V": 3.68, "PBE0-D3(BJ)": 3.61, "r²SCAN-D4": 3.43, "B2GP-PLYP-D3(BJ)": 3.67, "CCSD(T)": 3.69}, {"member": "e⁻ + tBuI → CH3CICH3 + CH3⁻", "ωB97M-V": 3.66, "PBE0-D3(BJ)": 3.61, "r²SCAN-D4": 3.4, "B2GP-PLYP-D3(BJ)": 3.65, "CCSD(T)": 3.66}], "agreement": {"margin": 0.05, "all methods": {"on_each_member's_sign": {"agree": 4, "disagree": 0}, "on_each_pair's_order": {"agree": 3, "disagree": 0, "too_close_to_tell": 3}}, "PBE0-D3(BJ) against ωB97M-V": {"on_each_member's_sign": {"agree": 4, "disagree": 0}, "on_each_pair's_order": {"agree": 3, "disagree": 0, "too_close_to_tell": 3}, "mean_difference": -0.0675, "mean_absolute_difference_as_percent_of_the_mean_size": 1.8, "mean_absolute_difference_in_changes_between_members_as_percent_of_their_mean_size": 20.5}, "r²SCAN-D4 against ωB97M-V": {"on_each_member's_sign": {"agree": 4, "disagree": 0}, "on_each_pair's_order": {"agree": 3, "disagree": 0, "too_close_to_tell": 3}, "mean_difference": -0.253, "mean_absolute_difference_as_percent_of_the_mean_size": 6.8, "mean_absolute_difference_in_changes_between_members_as_percent_of_their_mean_size": 15.9}, "B2GP-PLYP-D3(BJ) against ωB97M-V": {"on_each_member's_sign": {"agree": 4, "disagree": 0}, "on_each_pair's_order": {"agree": 3, "disagree": 0, "too_close_to_tell": 3}, "mean_difference": -0.015, "mean_absolute_difference_as_percent_of_the_mean_size": 0.4, "mean_absolute_difference_in_changes_between_members_as_percent_of_their_mean_size": 13.6}, "CCSD(T) against ωB97M-V": {"on_each_member's_sign": {"agree": 4, "disagree": 0}, "on_each_pair's_order": {"agree": 3, "disagree": 0, "too_close_to_tell": 3}, "mean_difference": 0.015, "mean_absolute_difference_as_percent_of_the_mean_size": 0.4, "mean_absolute_difference_in_changes_between_members_as_percent_of_their_mean_size": 22.7}}}, {"quantity": "the threshold at 0 K of dissociative ionisation, in eV", "methods_and_checks": ["A threshold is the least energy that an electron has to bring for the parts at rest, with no barrier or resonance calculated, and a negative one means that the step gives out energy. Single points in PySCF, in a triple-zeta basis with diffuse functions (quadruple zeta for CCSD(T)), on ωB97X-D3(BJ) structures, with a shared spin–orbit shift and, unless the value is vertical, zero-point energy. A member may never have been made. Each ion has the lowest form that any start reached. Other isomers weren't searched for, and may lie lower. The check that follows covers only the members that are marked as within it. On 16 measured thresholds of dissociative ionisation (of halomethanes, three hydrides and three carbonyls), ωB97M-V is off by a mean of 0.25 eV (2.1%), which passes the limit of 3% that was set beforehand, as do its trends."], "members": [{"member": "e⁻ + tBuF → CH3CFCH3⁺ + CH3 + 2 e⁻", "note": "It's within the check.", "ωB97M-V": 10.8, "PBE0-D3(BJ)": 10.74, "r²SCAN-D4": 10.54, "B2GP-PLYP-D3(BJ)": 10.79, "CCSD(T)": 10.99}, {"member": "e⁻ + tBuCl → CH3CClCH3⁺ + CH3 + 2 e⁻", "note": "It's within the check.", "ωB97M-V": 10.8, "PBE0-D3(BJ)": 10.73, "r²SCAN-D4": 10.51, "B2GP-PLYP-D3(BJ)": 10.77, "CCSD(T)": 10.98}, {"member": "e⁻ + tBuBr → CH3CBrCH3⁺ + CH3 + 2 e⁻", "note": "It's within the check.", "ωB97M-V": 10.84, "PBE0-D3(BJ)": 10.75, "r²SCAN-D4": 10.52, "B2GP-PLYP-D3(BJ)": 10.79, "CCSD(T)": 10.99}, {"member": "e⁻ + tBuI → CH3CICH3⁺ + CH3 + 2 e⁻", "note": "It's within the check.", "ωB97M-V": 10.78, "PBE0-D3(BJ)": 10.68, "r²SCAN-D4": 10.43, "B2GP-PLYP-D3(BJ)": 10.69, "CCSD(T)": 10.86}], "agreement": {"margin": 0.05, "all methods": {"on_each_member's_sign": {"agree": 4, "disagree": 0}, "on_each_pair's_order": {"agree": 1, "disagree": 0, "too_close_to_tell": 5}}, "PBE0-D3(BJ) against ωB97M-V": {"on_each_member's_sign": {"agree": 4, "disagree": 0}, "on_each_pair's_order": {"agree": 1, "disagree": 0, "too_close_to_tell": 5}, "mean_difference": -0.08, "mean_absolute_difference_as_percent_of_the_mean_size": 0.7, "mean_absolute_difference_in_changes_between_members_as_percent_of_their_mean_size": null}, "r²SCAN-D4 against ωB97M-V": {"on_each_member's_sign": {"agree": 4, "disagree": 0}, "on_each_pair's_order": {"agree": 1, "disagree": 0, "too_close_to_tell": 5}, "mean_difference": -0.305, "mean_absolute_difference_as_percent_of_the_mean_size": 2.8, "mean_absolute_difference_in_changes_between_members_as_percent_of_their_mean_size": null}, "B2GP-PLYP-D3(BJ) against ωB97M-V": {"on_each_member's_sign": {"agree": 4, "disagree": 0}, "on_each_pair's_order": {"agree": 1, "disagree": 0, "too_close_to_tell": 5}, "mean_difference": -0.045, "mean_absolute_difference_as_percent_of_the_mean_size": 0.4, "mean_absolute_difference_in_changes_between_members_as_percent_of_their_mean_size": null}, "CCSD(T) against ωB97M-V": {"on_each_member's_sign": {"agree": 4, "disagree": 0}, "on_each_pair's_order": {"agree": 1, "disagree": 0, "too_close_to_tell": 5}, "mean_difference": 0.15, "mean_absolute_difference_as_percent_of_the_mean_size": 1.4, "mean_absolute_difference_in_changes_between_members_as_percent_of_their_mean_size": null}}}, {"quantity": "the threshold at 0 K of dissociative attachment, with the electron on what remains, in eV", "methods_and_checks": ["A threshold is the least energy that an electron has to bring for the parts at rest, with no barrier or resonance calculated, and a negative one means that the step gives out energy. Single points in PySCF, in a triple-zeta basis with diffuse functions (quadruple zeta for CCSD(T)), on ωB97X-D3(BJ) structures, with a shared spin–orbit shift and, unless the value is vertical, zero-point energy. A member may never have been made. Each ion has the lowest form that any start reached. Other isomers weren't searched for, and may lie lower. Thresholds of attachment aren't checked against measurements."], "members": [{"member": "e⁻ + tBuF → CH3CFCH3⁻ + CH3", "ωB97M-V": 3.67, "PBE0-D3(BJ)": 3.68, "r²SCAN-D4": 3.44, "B2GP-PLYP-D3(BJ)": 3.64, "CCSD(T)": 3.66}, {"member": "e⁻ + tBuCl → CH3CClCH3⁻ + CH3", "ωB97M-V": 3.16, "PBE0-D3(BJ)": 3.16, "r²SCAN-D4": 2.91, "B2GP-PLYP-D3(BJ)": 3.13, "CCSD(T)": 3.14}, {"member": "e⁻ + tBuBr → CH3CBrCH3⁻ + CH3", "ωB97M-V": 3.01, "PBE0-D3(BJ)": 3.02, "r²SCAN-D4": 2.77, "B2GP-PLYP-D3(BJ)": 2.99, "CCSD(T)": 2.99}, {"member": "e⁻ + tBuI → CH3CICH3⁻ + CH3", "ωB97M-V": 2.84, "PBE0-D3(BJ)": 2.84, "r²SCAN-D4": 2.58, "B2GP-PLYP-D3(BJ)": 2.82, "CCSD(T)": 2.81}], "agreement": {"margin": 0.05, "all methods": {"on_each_member's_sign": {"agree": 4, "disagree": 0}, "on_each_pair's_order": {"agree": 6, "disagree": 0}}, "PBE0-D3(BJ) against ωB97M-V": {"on_each_member's_sign": {"agree": 4, "disagree": 0}, "on_each_pair's_order": {"agree": 6, "disagree": 0}, "mean_difference": 0.005, "mean_absolute_difference_as_percent_of_the_mean_size": 0.2, "mean_absolute_difference_in_changes_between_members_as_percent_of_their_mean_size": 1.5}, "r²SCAN-D4 against ωB97M-V": {"on_each_member's_sign": {"agree": 4, "disagree": 0}, "on_each_pair's_order": {"agree": 6, "disagree": 0}, "mean_difference": -0.245, "mean_absolute_difference_as_percent_of_the_mean_size": 7.7, "mean_absolute_difference_in_changes_between_members_as_percent_of_their_mean_size": 3.8}, "B2GP-PLYP-D3(BJ) against ωB97M-V": {"on_each_member's_sign": {"agree": 4, "disagree": 0}, "on_each_pair's_order": {"agree": 6, "disagree": 0}, "mean_difference": -0.025, "mean_absolute_difference_as_percent_of_the_mean_size": 0.8, "mean_absolute_difference_in_changes_between_members_as_percent_of_their_mean_size": 1.5}, "CCSD(T) against ωB97M-V": {"on_each_member's_sign": {"agree": 4, "disagree": 0}, "on_each_pair's_order": {"agree": 6, "disagree": 0}, "mean_difference": -0.02, "mean_absolute_difference_as_percent_of_the_mean_size": 0.6, "mean_absolute_difference_in_changes_between_members_as_percent_of_their_mean_size": 2.3}}}]}